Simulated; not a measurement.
{"fragment": "Rh(CH2CHCH2)2", "formula": "RhC6H10", "face": "Rh(111)", "about": "Part of a network of reactions for the thermal atomic layer deposition of Rh on itself. The slab was cut from the crystal at rev-vdW-DF2's lattice (a = 3.811 Å), and is 6.6 Å thick, with its lowest 50% of atoms held. In rev-vdW-DF2's tests of this slab with Cl, CO and an adatom, a finer k-mesh than the energies' moved an energy of adsorption by up to 0.01 eV (0.6%), a wider cell (where the site was the same) by 0.04 eV (2.1%), and more held layers by 0.06 eV (3.0%), where the percentages are of those energies' mean size. The clean slab has no moment in rev-vdW-DF2, but r²SCAN+rVV10 has a magnetic state that is 3 meV an atom lower, which isn't used.", "method": "Plane-wave PAW DFT. rev-vdW-DF2 made the structures and vibrations, from starts that learned potentials proposed, and r²SCAN+rVV10, optB88-vdW and RPBE are single points on those structures. optB88-vdW is close kin to rev-vdW-DF2, so their agreement shows little, and RPBE has no dispersion, so it binds large fragments too weakly. A star marks what is adsorbed. Each fragment is alone in its cell on a clean face, where a film that grows is crowded and rough. Energies are electronic, with no zero-point energy unless they say so. The slab is Rh64, with its lowest 32 atoms held, in a cell of 1.01 nm² by 25 Å, with a dipole correction. Its k-mesh is 2×2 shifted for structures and 3×3 shifted for energies, which are extrapolated from a Gaussian smearing of 0.2 eV. Each energy had a search for lower electronic states. rev-vdW-DF2's also tested for a magnet, and the other methods have spin only where it found one. Free molecules and solids were relaxed in rev-vdW-DF2 too, in cells and meshes of their own, and each method has one cutoff for them and the slab. Atoms count as bonded within 1.22 times the sum of their covalent radii plus 0.1 Å, and hollows of different stacking aren't told apart. Wavenumbers are with the slab held still, so by the reduced mass the stretch of a bond to one of its atoms is too low, by up to about half where that atom is much the lighter.", "search": "The learned potential PET-MAD relaxed 64 starts, which were made by docking it at random sites. It then tried 32 changes to the lowest. Another learned potential relaxed 96 more starts. DFT relaxed 5 of the proposed structures.", "known_errors": ["Against 9 binding energies of H, O and small molecules on Ru, Rh and Ir, derived from measurements, the mean absolute error was 0.33 eV (29% of the mean size) in rev-vdW-DF2, 0.49 (43%) in r²SCAN+rVV10, 0.33 (29%) in optB88-vdW and 0.29 (25%) in RPBE. In rev-vdW-DF2, all of them were too strong. RPBE's error is mostly that of NH₃ and two alkanes, which it binds too weakly or not at all. In rev-vdW-DF2, 7 differences between them of over 0.2 eV (0.61 on average) were 25% off, and 100% had the right sign. So rev-vdW-DF2 missed our pass mark (0.2 eV and 25%, with differences under 50% off and 85% right in sign). Trends between faces are barely tested. No measured case had a halogen, a precursor or a large ligand, or was on Mo or a compound.", "In all 26 whole reactions that were checked against tabulated enthalpies (of metal halides, carbonyls and RuO₄), all four methods put the way from the gaseous precursor to the film too far uphill, by a mean 1.6 to 1.9 eV a molecule (47% to 57% of the mean size). Their spread doesn't show this error, and how it's shared among the steps is unknown.", "A random 75 early fragments were searched again, about three times as hard and from another seed. In rev-vdW-DF2 that found a state over 0.1 eV lower (3% of a mean formation energy) in 6 of them, by at most 0.8 eV. The larger ones among them had had about 50 to 65 starts on PET-MAD, where later ones have 112."], "first_starts_that_became_something_else_on_PET-MAD": {"Rh(CH2CHCH2)* + CH2CHCH2*": 3, "Rh(CH2CHCH2)(CH2CHCH)* + H*": 1, "Rh(CH2CHCH2)(CH2CCH2)* + H*": 1}, "formation_energy_eV": {"reaction": "Rh(solid) + 6 CH4(g) → Rh(CH2CHCH2)2* + 7 H2(g)", "rev-vdW-DF2": 4.95, "r²SCAN+rVV10": 5.27, "optB88-vdW": 4.87, "RPBE": 7.11, "range": "2.24 eV, 40% of their mean size (0.40 eV without RPBE)", "signs": "agree"}, "in_rev-vdW-DF2": {"bonded": "Rh to 3 Rh; C to 1 Rh (×3)", "bonds_to_the_slab_Å": {"Rh1–Rh(s)": [2.44, 2.54, 2.74], "C2–Rh(s)": [2.13], "C10–Rh(s)": [2.1], "C13–Rh(s)": [2.2]}, "own_bonds_Å": {"Rh1–C5": 2.2, "C2–C5": 1.46, "Rh1–C7": 2.14, "C5–C7": 1.41, "C10–C13": 1.47, "Rh1–C15": 2.06, "C13–C15": 1.47}, "bader_charge_e": -0.08, "bader_charges_e": {"Rh1": 0.25, "C2": -0.1, "C5": -0.07, "C7": -0.11, "C10": -0.11, "C13": -0.08, "C15": -0.1}, "work_function_eV": {"clean": 5.43, "with_it": 4.42}, "d_band_centre_of_the_bonded_atoms_when_clean_eV": -1.77, "largest_move_of_a_slab_atom_Å": 0.22, "wavenumbers_cm-1": "47 69 83 101 108 134 157 166 201 315 328 364 376 412 472 475 543 597 640 644 720 862 874 901 905 929 933 976 981 999 1003 1125 1161 1168 1205 1301 1349 1381 1382 1400 1462 2891 2907 2913 2921 2981 2986 2992 3011 3022 3099", "poses_and_their_eV_above_it_on_the_structures_mesh": [["Rh to 3 Rh; C to 1 Rh (×3)", 0.0], ["Rh to 3 Rh; C to 1 Rh (×3)", 0.19], ["Rh to 3 Rh; C to 1 Rh (×2)", 0.23], ["Rh to 3 Rh; C to 1 Rh (×3)", 0.28]], "structure_Å": "Rh1 0.00 0.00 2.03; C2 2.63 -1.46 2.28; H3 3.72 -1.33 2.37; H4 2.34 -2.50 2.51; C5 1.88 -0.47 3.06; H6 2.37 0.50 3.20; C7 0.77 -0.79 3.87; H8 0.44 -1.83 3.95; H9 0.50 -0.14 4.70; C10 -3.89 1.02 2.12; H11 -4.07 0.01 2.51; H12 -4.63 1.74 2.51; C13 -2.49 1.47 2.25; H14 -2.38 2.57 2.28; C15 -1.56 0.77 3.14; H16 -2.00 -0.09 3.67; H17 -1.03 1.44 3.83; Rh(s) -0.46 -1.29 0.01; Rh(s) -1.74 1.11 0.22; Rh(s) 0.97 1.19 0.01; Rh(s) 2.28 -1.22 0.20; Rh(s) -4.43 1.09 0.09"}, "run_times": ["a search for a fragment's poses with the learned potential PET-MAD (81 atoms): 328 s on 16 vCPUs (AMD EPYC).", "relaxations with a learned potential, and not DFT (81 atoms): 27 s on one shared H100.", "rev-vdW-DF2 relaxation of a slab, 6 runs (64 to 81 atoms): 27 to 255 s each on 16 vCPUs (AMD EPYC).", "rev-vdW-DF2 single point on a slab, with a search for lower electronic states, 3 runs (64 to 81 atoms): 18 to 271 s each on 16 vCPUs (AMD EPYC).", "r²SCAN+rVV10 single point on a slab, with a search for lower electronic states, 2 runs (64 to 81 atoms): 101 to 130 s each on 16 vCPUs (AMD EPYC).", "optB88-vdW single point on a slab, with a search for lower electronic states, 2 runs (64 to 81 atoms): 35 to 40 s each on 16 vCPUs (AMD EPYC).", "RPBE single point on a slab, with a search for lower electronic states, 2 runs (64 to 81 atoms): 29 to 43 s each on 16 vCPUs (AMD EPYC).", "rev-vdW-DF2 force constants of an adsorbate by finite differences in the DFT code, 3 runs (81 atoms): 424 to 550 s each on 16 vCPUs (AMD EPYC)."]}